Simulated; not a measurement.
{"formula": "Ti2CoGa2", "space_group": "I4_1/amd", "property": "plasma frequency and Fermi velocity", "method": {"name": "r²SCAN", "program": "The DFT code and BoltzTraP2 26.3.1", "known_error": "In our tests on 28 metals, its plasma frequencies missed the measured ones by 13% in the median and were mostly too high, most of all in the magnets Fe and FeSn, at 1.7 and 2.6 times the measured."}, "notes": ["BoltzTraP2 interpolated the bands from 157 irreducible k-points. The sums over the Fermi surface are at 300 K, without spin–orbit coupling. The plasma frequency is Drude's, unscreened. All electrons are taken to have one mean free path λ, which isn't calculated. Correlations that make electrons heavier are left out.", "These are the figures of the magnetic order that is given, and can change much with that order.", "The remaining notes are on the crystal's structure and ground state.", "r²SCAN puts the magnetic metals Cr, Fe and Co too low in energy beside many of their compounds, so one that has been made can seem unstable, most of all where that element is among its competing phases."], "caution": "The crystal's structure or ground state is in some doubt; see the notes after the results.", "structure": {"origin_choice": 2, "cell": {"a": 4.09, "c": 18.023}, "sites": [["Ti", "8e", 0, 0.25, 0.0537], ["Co", "4a", 0, 0.75, 0.125], ["Ga", "8e", 0, 0.25, 0.2021]], "relaxed_in": "r²SCAN", "starting_structure": "a calculated one from the Alexandria database"}, "values": {"plasma_frequency_eV": 2.38, "rms_fermi_velocity_1e5_m_per_s": 2.68, "resistivity_times_mean_free_path_1e-16_ohm_m2": 24.5, "lowest_plasma_frequency_eV": 1.75, "highest_plasma_frequency_eV": 2.63, "resistivity_times_mean_free_path_along_best_axis_1e-16_ohm_m2": 20.5, "resistivity_times_mean_free_path_along_worst_axis_1e-16_ohm_m2": 40.5, "spin_polarisation_of_current_percent": 20}, "ground_state": {"method": "r²SCAN", "program": "dft", "energy_above_hull_meV_per_atom": 65, "magnetic_order": "ferromagnetic"}, "notes_on_the_results": {"notes": ["The plasma frequency is 2.63 eV in the ab plane and 1.75 along c, with a root mean square of 2.38.", "The resistivity times λ is 20.5 × 10⁻¹⁶ Ω m² in the ab plane and 40.5 along c, with a harmonic mean of 24.5.", "The mean plasma frequency is 1.84 eV for the majority spin and 1.50 eV for the minority spin, which add in squares. In these sums the two spins have 0.27 and 0.18 states per eV and atom, with root-mean-square velocities of 2.68 and 2.67 × 10⁵ m/s. With one relaxation time, the current's spin polarisation is 20%, in favour of the majority spin.", "The remaining notes are on the crystal's structure and ground state.", "DFT often gives a metal weak moments that the real one lacks, so this one's may not be real."]}, "run_times": {"this_property": ["r²SCAN single point with band energies, 3 runs (10 atoms, 576 k-points, spin-polarised): from 14 s (bands at 60 k-points) to 36 s (bands at 320 k-points) on 16 vCPUs (AMD EPYC), summing to 69 s.", "BoltzTraP2, band interpolation and Boltzmann transport, 2 runs (10 atoms, 10 bands): 4 s (60 irreducible k-points) and 5 s (157 irreducible k-points) on 4 vCPUs (AMD EPYC).", "Together these used 19 vCPU-minutes."]}}